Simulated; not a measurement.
{"formula": "InTa2Se4", "space_group": "Imm2", "property": "plasma frequency and Fermi velocity", "method": {"name": "r²SCAN+rVV10", "program": "The DFT code and BoltzTraP2 26.3.1", "known_error": "In our tests on 28 metals, its plasma frequencies missed the measured ones by 13% in the median and were mostly too high, most of all in the magnets Fe and FeSn, at 1.7 and 2.6 times the measured."}, "notes": ["BoltzTraP2 interpolated the bands from 1547 irreducible k-points. The sums over the Fermi surface are at 300 K, without spin–orbit coupling. The plasma frequency is Drude's, unscreened. All electrons are taken to have one mean free path λ, which isn't calculated. Correlations that make electrons heavier are left out."], "values": {"plasma_frequency_eV": 2.16, "rms_fermi_velocity_1e5_m_per_s": 3.42, "resistivity_times_mean_free_path_1e-16_ohm_m2": 37.2, "lowest_plasma_frequency_eV": 0.46, "highest_plasma_frequency_eV": 2.81, "resistivity_times_mean_free_path_along_best_axis_1e-16_ohm_m2": 22.0, "resistivity_times_mean_free_path_along_worst_axis_1e-16_ohm_m2": 699}, "structure": {"cell": {"a": 3.473, "b": 16.374, "c": 5.995}, "sites": [["In", "2a", 0, 0, 0], ["Ta", "4d", 0, 0.25, 0.0192], ["Se", "4d", 0, 0.149, 0.6838], ["Se", "4d", 0, 0.3506, 0.687]], "relaxed_in": "r²SCAN+rVV10", "starting_structure": "a calculated one, made by putting other elements into a structure from the Materials Project or the Crystallography Open Database and relaxing it with the learned potential PET-OMat"}, "ground_state": {"method": "r²SCAN+rVV10", "program": "dft", "energy_above_hull_meV_per_atom": 3, "magnetic_order": "none"}, "notes_on_the_results": {"notes": ["The plasma frequency is 2.81 eV along c, 2.42 along a and 0.46 along b, with a root mean square of 2.16. On their own k-mesh, these sums have 0.37 states per eV and atom at the Fermi level.", "The resistivity times λ is 22.0 × 10⁻¹⁶ Ω m² along c, 29.7 along a and 699 along b, with a harmonic mean of 37.2."]}, "run_times": {"this_property": ["r²SCAN+rVV10 single point with band energies, 7 runs (7 atoms, 288 k-points): from 14 s (bands at 93 k-points) to 54 s (bands at 1,547 k-points) on 16 vCPUs (AMD EPYC), summing to 2.9 min.", "BoltzTraP2, band interpolation and Boltzmann transport, 4 runs (7 atoms, 2 bands): from 3 s (93 irreducible k-points) to 12 s (1,547 irreducible k-points) on 4 vCPUs (AMD EPYC), summing to 22 s.", "Together these used 47 vCPU-minutes."]}}